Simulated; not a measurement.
{"formula": "LaIrCuAl5", "space_group": "Imm2", "property": "Mössbauer parameters", "of": {"nucleus": "193Ir"}, "method": {"name": "r²SCAN", "program": "dft", "known_error": "These runs use's own PAW data, which differ from the ground state's."}, "notes": ["Spin–orbit coupling is left out, which can move the gradients at and beside Ir. In our tests it moved some heavy elements' by next to nothing, and Bi's in Bi₂Se₃ by over half."], "structure": {"cell": {"a": 4.076, "b": 7.175, "c": 9.867}, "sites": [["La", "2a", 0, 0, 0], ["Ir", "2b", 0, 0.5, 0.2294], ["Cu", "2b", 0, 0.5, 0.7503], ["Al", "2b", 0, 0.5, 0.9878], ["Al", "4d", 0, 0.1867, 0.6525], ["Al", "4d", 0, 0.1897, 0.3407]], "relaxed_in": "r²SCAN", "starting_structure": "a calculated one from the Open Quantum Materials Database"}, "values": {"sites": {"Ir": {"isomer_shift_mm_per_s": 1.02, "quadrupole_splitting_mm_per_s": -0.36, "Vzz_1e21_V_per_m2": -2.25, "asymmetry": 0.43, "Vzz_axis": "along c (towards a neighbouring Al)"}}}, "ground_state": {"method": "r²SCAN", "program": "dft", "energy_above_hull_meV_per_atom": 25, "magnetic_order": "none"}, "notes_on_the_results": {"notes": ["The parameters are for atoms at rest. Velocities are for the γ ray of 73 keV. The splitting has the sign of eQVzz, for the ground level's tabulated quadrupole moment Q of +751 mb (Stone, IAEA, INDC(NDS)-0833, 2021).", "By Löwdin's projections in the DFT code, Ir's d orbitals hold 8.26 electrons, and dxy + dx²−y² − (dxz + dyz)/2 − dz² is −0.01, with z along the axis of Vzz. These counts move charge from anions to cations, so they compare only between sites with like neighbours, and to about 0.03 electron. A positive imbalance makes Vzz more positive, but uneven p orbitals, which aren't counted, often outweigh it.", "The isomer shift is against Ir metal, from the density at the nucleus by a straight line that is fitted to the measured shifts of 7 sites. So few sites make the known error itself unsure, and five of them are complex ions, which we calculated in salts of our own choice."]}, "run_times": {"this_property": ["r²SCAN single point with electric field gradients (8 atoms, 2,880 k-points): 92 s on 4 vCPUs (Intel Xeon).", "r²SCAN single point with electric field gradients on a coarser k-mesh as a check (8 atoms, 1,536 k-points): 73 s on 4 vCPUs (Intel Xeon).", "r²SCAN single point (8 atoms, 640 k-points): 32 s on 4 vCPUs (AMD EPYC).", "Together these used 13 vCPU-minutes."]}}